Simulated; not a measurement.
{"formula": "Zr2Ag3Al2", "space_group": "Cmmm", "property": "optical response and colour of a metal", "method": {"name": "r²SCAN", "program": "dft", "known_error": "In our tests on 21 metals, its reflectance near 633 nm missed the measured one by 4 percentage points in the median, but by 19 to 28 in copper, TiN and AuAl₂, and in an earlier test by 38 in VN."}, "notes": ["The spectrum is that of independent particles, without local fields or spin–orbit coupling. The free electrons' damping isn't calculated, but taken as 0.1 eV. The transitions between bands are smeared by 0.1 eV, and their lifetimes, which would smooth peaks and dips, are left out.", "A reflectance is a flat surface's at normal incidence, and the colour is that of its mirror reflection in daylight. They and ε are means over polarisations. The film is free-standing and has that mean ε, and the sunlight is AM1.5G. The sphere is far smaller than the wavelength, and a value for a range is a mean over photon energy.", "r²SCAN puts the filled d bands of Ag too high, so any transitions from them begin too low, in a true metal by some tenths of an eV.", "The lowest plasmon is taken as the first energy at which ε₁ rises through zero with an ε₂ under 2, or under 5 if that zero is sharp. The strongest peak of energy loss can lie far higher. Over 8 eV ε₁ often grazes zero, so the plasmon can be many eV wide, and another zero could have counted. Its energy hasn't been tested against measurement."], "structure": {"cell": {"a": 4.32, "b": 19.256, "c": 3.101}, "sites": [["Zr", "4i", 0, 0.1573, 0], ["Ag", "2a", 0, 0, 0], ["Ag", "4j", 0, 0.4278, 0.5], ["Al", "4j", 0, 0.2866, 0.5]], "relaxed_in": "r²SCAN", "starting_structure": "a calculated one from the Alexandria database"}, "values": {"unscreened_plasma_energy_of_free_electrons_eV": 3.64, "least_unscreened_plasma_energy_over_polarisations_eV": 2.52, "polarisation_of_plasmon_and_onset": "along a", "lowest_plasmon_eV": 12.45, "interband_onset_eV": null, "reflectance_percent": {"450 nm": 54, "550 nm": 57, "633 nm": 59, "650 nm": 59}, "permittivity_at_633_nm": {"ε1": -3.7, "ε2": 23}, "interband_ε2": {"0.5 eV": 50, "0.75 eV": 42, "1 eV": 37, "1.25 eV": 34, "1.5 eV": 29, "2 eV": 22, "3 eV": 11, "5 eV": 7.6}, "plasmonic_quality_−ε1/ε2_at_633_nm": 0.16, "colour_CIELAB": {"L*": 80, "a*": 0, "b*": 3, "C*": 3}, "sunlight_absorbed_by_an_opaque_piece_percent": 40, "daylight_through_a_10_nm_film_percent": 22, "width_of_hyperbolic_range_eV": 0.0, "absorption_of_a_small_sphere_in_water_um2_per_um3": {"400 to 700 nm": 17, "700 to 1350 nm": 4.7}, "mean_interband_ε2_from_800_to_2500_nm": 37}, "ground_state": {"method": "r²SCAN", "program": "dft", "energy_above_hull_meV_per_atom": 103, "magnetic_order": "none"}, "notes_on_the_results": {"notes": ["The free electrons' plasma energy is 3.64 eV (4.2 along a, 2.5 along b and 4.0 along c). The plasmon is given for light polarised along a, where the crystal conducts best. That polarisation's ε₁ first rises through zero at 4.09 eV, but with an ε₂ of 7.4 that is too damped to count as a plasmon. The lowest zero that is sharp, or has little loss, is the plasmon at 12.45 eV.", "For light polarised along a, the ε₂ of the transitions between bands is already over 1 at 0.3 eV, the lowest energy that is looked at, so no onset is given. A clear window, in which it stays under 1 just above the plasmon, is looked for only where the plasmon lies under 5 eV.", "At 633 nm, by axis, ε is −2.0 + 20i along a, −10 + 26i along b and 1.2 + 22i along c. Depending on the polarisation, it reflects 56% along a, 66% along b and 54% along c, a contrast of 12 points.", "The absorption of a small sphere of it in water has no strong, clear peak between 0.5 and 5 eV, but rises to 56 μm² per μm³ by 5 eV. The sphere's plasmon needs ε₁ near −3.5 and a small ε₂.", "From 0.32 eV to 1.61 eV, ε₁ is negative for one polarisation and positive for another, and that is the widest of several such stretches. But to count as hyperbolic it has to be larger in size than ε₂ in both, and no such range is 0.05 eV wide. Within that stretch it comes nearest at 0.59 eV, where ε is −19 + 46i along a, 20 + 44i along b and −28 + 63i along c."]}, "run_times": {"this_property": ["r²SCAN single point with independent-particle optics (7 atoms, 480 k-points, 240-point k-mesh for the optics, 93 bands, k·p interpolation between the k-points): 77 s on 4 vCPUs (AMD EPYC)."]}}